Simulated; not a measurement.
{"formula": "SnNb5Se8", "space_group": "C2/m", "property": "surface energy and work function", "of": {"face": "(2 0 1)", "termination": "half a plane of Sn, with Se at 0.81 Å beneath it as cut"}, "method": {"name": "r²SCAN on a slab", "program": "dft", "known_error": "In our r²SCAN tests, work functions were 0.2 eV too low on average and up to 0.7 (37 faces of 16 crystals), and five elements' mean surface energies within 21% of measurement; compounds' are untested."}, "notes": ["The slab was started in the crystal's magnetic order, and no other was tried at the face.", "The surface stress is rough: in our test on one face of a metal, it went from 0.8 to 1.9 N/m with the mesh and the thickness.", "The cut leaves half of one plane on each side, and a face that ends in a whole plane can have very different values.", "The cut breaks 11.9 Nb–Se (2.72 to 2.80 Å), 9.9 Sn–Se (3.28 to 3.44 Å), 4.0 Nb–Nb (3.43 Å) and 2.0 Sn–Sn (3.45 Å) bonds per nm², for the two new faces together.", "The slab is bare and stoichiometric. A learned potential (PET-OMat) chose its cut and starting positions, from which r²SCAN relaxed it, with its middle held. A reconstruction may have been missed, and no other thickness was tried.", "The values leave out spin–orbit coupling."], "caution": "Some of these results are doubtful; see the notes after them.", "structure": {"cell": {"a": 18.653, "b": 3.451, "c": 9.376, "beta": 103.19}, "sites": [["Sn", "2a", 0, 0, 0], ["Nb", "2d", 0, 0.5, 0.5], ["Nb", "4i", 0.1404, 0, 0.5015], ["Nb", "4i", 0.2128, 0, 0.8722], ["Se", "4i", 0.0691, 0, 0.6992], ["Se", "4i", 0.2597, 0, 0.3402], ["Se", "4i", 0.3493, 0, 0.9908], ["Se", "4i", 0.4146, 0, 0.6904]], "relaxed_in": "r²SCAN", "starting_structure": "a calculated one from the Materials Project", "slab": {"atoms": 56, "thickness_A": 11.6, "surface_cell": {"a": 6.9, "b": 14.76, "gamma": 83.3}}}, "values": {"surface_energy_J_per_m2": 0.67, "work_function_eV": 4.2, "tensile_surface_stress_averaged_over_directions_N_per_m": 0.2, "outer_atoms_move_out_from_slab_middle_A": {"Sn": -0.8}}, "ground_state": {"method": "r²SCAN", "program": "dft", "energy_above_hull_meV_per_atom": 115, "magnetic_order": "none"}, "notes_on_the_results": {"notes": ["Relaxed in a learned potential, the crystal itself gains a little by distorting, which may have lowered this surface energy by up to 0.06 J/m².", "Another cut of this face gives 0.74 J/m², as the mean of its two sides."]}, "run_times": {"this_property": ["The learned potential PET-OMat, first guess at the structure, which DFT may not use (14 atoms): 9 s on 4 vCPUs (AMD EPYC).", "The learned potential PET-OMat, screening and relaxations of candidate slabs, 4 runs (at most 96 atoms): from 1.8 min (1 face) to 11 min (15 faces) on 16 vCPUs (AMD EPYC), summing to 18 min.", "r²SCAN relaxation in a fixed cell, 5 runs (spin-polarised, cell with vacuum): from 6.4 min (28 atoms, 33 k-points, 7 steps) to 11 min (70 atoms, 12 k-points, 9 steps) on 16 vCPUs, summing to 40 min.", "r²SCAN single point, 15 runs: from 47 s (14 atoms, 768 k-points) to 6.6 min (56 atoms, 32 k-points, spin-polarised, cell with vacuum) on 16 vCPUs (AMD EPYC), summing to 58 min.", "Together these used 31 vCPU-hours.", "These runs were for 4 cuts of its faces together."]}}